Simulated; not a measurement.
{"formula": "Ta5GaSn2", "space_group": "I4/mcm", "property": "Mössbauer parameters", "of": {"nucleus": "119Sn"}, "method": {"name": "r²SCAN", "program": "dft", "known_error": "In our tests its isomer shifts missed 27 measured ones by 0.12 mm/s on average, and its splittings were typically a quarter off, and too large for tin(II)."}, "notes": ["The parameters are for atoms at rest. Velocities are for the γ ray of 23.87 keV. The splitting has the sign of eQVzz, for the excited level's tabulated quadrupole moment Q of −132 mb (Stone, IAEA, INDC(NDS)-0833, 2021).", "The isomer shift is against CaSnO₃ or SnO₂, from the density at the nucleus by a straight line that is fitted to the measured shifts of 27 sites. How well it ranks similar crystals hasn't been tested.", "Spin–orbit coupling is left out, which can move the gradients at and beside Ta and Sn. In our tests it moved some heavy elements' by next to nothing, and Bi's in Bi₂Se₃ by over half.", "The remaining notes are on the crystal's structure and ground state.", "r²SCAN puts grey tin, the reference for Sn, about 0.1 eV per atom too far below white tin, the metal (against the real difference in Mehl et al., arXiv:2010.07168). So a metal's formation energy can be about 0.1 eV too high for each Sn atom, as our fit to measured intermetallics also finds, with a wide scatter. That changes its energy above the hull only where elemental Sn is a competing phase."], "structure": {"cell": {"a": 10.58, "c": 5.173}, "sites": [["Ta", "4b", 0, 0.5, 0.25], ["Ta", "16k", 0.0708, 0.2183, 0], ["Ga", "4a", 0, 0, 0.25], ["Sn", "8h", 0.1689, 0.6689, 0]], "relaxed_in": "r²SCAN", "starting_structure": "a calculated one, made by putting other elements into a structure from the Materials Project or the Crystallography Open Database and relaxing it with the learned potential PET-OMat"}, "values": {"sites": {"Sn": {"isomer_shift_mm_per_s": 1.44, "quadrupole_splitting_mm_per_s": -1.02, "Vzz_1e21_V_per_m2": 12.3, "asymmetry": 0.1, "Vzz_axis": "along c"}}}, "ground_state": {"method": "r²SCAN", "program": "dft", "energy_above_hull_meV_per_atom": 21, "magnetic_order": "none"}, "notes_on_the_results": {"notes": ["By Löwdin's projections, Sn's valence shell holds 1.24 s and 3.05 p electrons, of which the p orbital along the axis of Vzz holds 0.97 electrons, and the two across it 1.04 each on average. These counts move charge from anions to cations, so they compare only between sites with like neighbours, and to about 0.03 electron. In our tests an imbalance of under 0.2 electron followed the gradient poorly. In a few test crystals an s electron was worth about +3.6 mm/s of shift, and a p electron −0.4."]}, "run_times": {"this_property": ["r²SCAN single point with electric field gradients (16 atoms, 648 k-points): 15 s on 16 vCPUs (AMD EPYC).", "r²SCAN single point with electric field gradients (16 atoms, 320 k-points): 31 s on 4 vCPUs (AMD EPYC).", "r²SCAN single point (16 atoms, 320 k-points): 47 s on 4 vCPUs (AMD EPYC).", "Together these used 9.2 vCPU-minutes."]}}